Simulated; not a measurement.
{"formula": "Ti4MnBi2", "space_group": "I4/mcm", "property": "a calculation that gave no result", "of": {"calculation": "a search for hops corrected by DFT", "settings": {"ion": "Mn", "by": "vacancy", "directions": 1}}, "method": {"name": "a search for hops corrected by DFT, for the crystal as relaxed in r²SCAN", "program": "UPET 0.3.1, and the DFT code"}, "notes": ["The remaining notes are on the crystal's structure and ground state.", "r²SCAN can give a metal moments that are too large, or that the real one lacks, and can choose the wrong order."], "structure": {"cell": {"a": 10.556, "c": 5.031}, "sites": [["Ti", "16k", 0.0821, 0.1966, 0], ["Mn", "4a", 0, 0, 0.25], ["Bi", "8h", 0.1409, 0.6409, 0]], "relaxed_in": "r²SCAN", "starting_structure": "a calculated one from the Materials Project"}, "ground_state": {"method": "r²SCAN", "program": "dft", "energy_above_hull_meV_per_atom": 0, "magnetic_order": "ferrimagnetic"}, "notes_on_the_results": {"notes": ["No barrier is given for Mn by vacancies, since DFT didn't settle the vacancy in 10 steps from the learned potential's structure. The search ran in the learned potential PET-OMat, in a supercell of 56 atoms that repeats every 10.1 Å, with the crystal's lattice held. The vacancy is neutral, since the crystal is a metal. Energies are counted from the vacancy's lowest form, and the potential's values, in the same supercell, are in brackets. Those values and all of the potential's other figures below come from structures that the potential relaxed and DFT didn't. The hop calculated in r²SCAN is one of 2.52 Å along c, with its saddle at 0.22 eV (0.11). DFT's steps broke off before they had settled the lowest vacancy and the saddle at 0.22 eV, so each of those energies is only the last step's, and is no result. The potential's own energies, on structures that it relaxed and DFT didn't, give 0.11 eV in this supercell. Taken as they stand, DFT's give a path along c at 0.22 eV. That figure comes from a run that broke down, so it is no result. For such a defect a potential can be much farther from DFT than for a simple ion in a salt. In the supercell the potential has 0.11 eV for the saddle that limits its own easiest path, and on the same structures, with no atom moved, a second potential, MACE-MPA-0, has 0.17 eV."]}, "run_times": {"this_calculation": ["The learned potential PET-OMat, relaxations and nudged elastic bands for a vacancy's hops, then single points of the smaller cell in MACE-MPA-0 (55 atoms, at least 1 path, minima and saddles relaxed again with 223 atoms): 2.5 min on 16 vCPUs (AMD EPYC).", "The learned potential PET-OMat, finite-difference Hessian to precondition DFT's steps, 2 runs (55 atoms): 27 to 28 s each on 4 vCPUs (Intel Xeon).", "r²SCAN single point, 22 runs (55 atoms, 54 k-points, spin-polarised): 4.4 to 21 min each on 16 vCPUs, summing to 3.6 h.", "Together these used 58 vCPU-hours."]}}